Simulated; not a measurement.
{"formula": "CaLaAl2Si2", "space_group": "P-3m1", "property": "electric field gradients and quadrupole couplings", "method": {"name": "r²SCAN", "program": "dft", "known_error": "In our tests on 74 crystals, 83 quadrupole couplings of various elements lay typically 10% from the measured ones, and within 25% four times in five, though small ones can be far off."}, "notes": ["The gradients are for atoms at rest. Vzz is the tensor's principal value of largest size. A coupling is the size of eQVzz/h, for the isotope's tabulated quadrupole moment Q (Stone, IAEA, INDC(NDS)-0833, 2021)."], "caution": "Some of these results are doubtful; see the notes after them.", "structure": {"cell": {"a": 4.2, "c": 8.94}, "sites": [["Ca", "1a", 0, 0, 0], ["La", "1b", 0, 0, 0.5], ["Al", "2d", "1/3", "2/3", 0.2503], ["Si", "2d", "1/3", "2/3", 0.7621]], "relaxed_in": "r²SCAN", "starting_structure": "a calculated one from the Alexandria database"}, "values": {"sites": {"Ca": {"Vzz_1e21_V_per_m2": 0.51, "asymmetry": 0.0, "isotope": "43Ca", "quadrupole_coupling_size_MHz": 0.503, "highest_NQR_line_MHz": 0.108}, "La": {"Vzz_1e21_V_per_m2": 5.03, "asymmetry": 0.0, "isotope": "139La", "quadrupole_coupling_size_MHz": 25.1, "highest_NQR_line_MHz": 5.37}, "Al": {"Vzz_1e21_V_per_m2": 0.09, "asymmetry": 0.0, "Vzz_axis": "along c", "isotope": "27Al", "quadrupole_coupling_size_MHz": 0.31, "highest_NQR_line_MHz": 0.093}, "Si": {"Vzz_1e21_V_per_m2": 0.21, "asymmetry": 0.0}}}, "ground_state": {"method": "r²SCAN", "program": "dft", "energy_above_hull_meV_per_atom": 34, "magnetic_order": "none"}, "notes_on_the_results": {"notes": ["At Al, a coarser mesh of k-points changes the gradient by 26%.", "By Löwdin's projections, Al's p orbital along the axis of Vzz holds 0.89 electrons, and the two across it 0.70 each on average. These counts move charge from anions to cations, so they compare only between sites with like neighbours, and to about 0.03 electron. In our tests an imbalance of under 0.2 electron followed the gradient poorly.", "At Ca, La and Si, a coarser mesh of k-points may change the gradient by up to a quarter, or by 0.04 × 10²¹ V/m² where it is small."]}, "run_times": {"this_property": ["r²SCAN single point with electric field gradients (6 atoms, 3,087 k-points): 9 s on 16 vCPUs (AMD EPYC).", "r²SCAN single point with electric field gradients (6 atoms, 1,575 k-points): 16 s on 4 vCPUs (AMD EPYC).", "r²SCAN single point (6 atoms, 882 k-points): 13 s on 4 vCPUs (AMD EPYC).", "Together these used 4.3 vCPU-minutes."]}}